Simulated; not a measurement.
{"formula": "Sr2YAlS5", "space_group": "Cmc2_1", "property": "surface energy and band edges", "of": {"face": "(0 0 1)", "terminations": ["SrS, with YS at 1.87 Å beneath it as cut", "S, with Sr at 0.67 Å beneath it as cut"]}, "method": {"name": "r²SCAN on a slab", "program": "dft"}, "notes": ["The cut breaks 17.2 Sr–S (3.07 to 3.32 Å) bonds per nm², for the two new faces together.", "The slab's two sides differ, so its energy and stress are their means, and any pair of numbers is in the order of the terminations.", "The slab is bare and stoichiometric. A learned potential (PET-OMat) chose its cut.", "The remaining notes are on the crystal's structure and ground state.", "The gap in r²SCAN is typically 20 to 30% too narrow, by our tests."], "caution": "Some of these results are doubtful; see the notes after them.", "structure": {"cell": {"a": 3.943, "b": 17.657, "c": 12.423}, "sites": [["Sr", "4a", 0, 0.1146, 0], ["Sr", "4a", 0, 0.1262, 0.3548], ["Y", "4a", 0, 0.2066, 0.6523], ["Al", "4a", 0, 0.4437, 0.253], ["S", "4a", 0, 0.0427, 0.6549], ["S", "4a", 0, 0.2935, 0.0056], ["S", "4a", 0, 0.3196, 0.3066], ["S", "4a", 0, 0.3547, 0.6745], ["S", "4a", 0, 0.4975, 0.9086]], "relaxed_in": "r²SCAN", "starting_structure": "a calculated one from the Alexandria database", "slab": {"atoms": 36, "thickness_A": 24.8, "surface_cell": {"a": 3.94, "b": 9.05, "gamma": 77.4}}}, "values": {"mean_surface_energy_J_per_m2": null, "ionisation_energy_eV": null, "electron_affinity_eV": null}, "ground_state": {"method": "r²SCAN", "program": "dft", "energy_above_hull_meV_per_atom": 20, "magnetic_order": "none"}, "notes_on_the_results": {"notes": ["As cut, the slab has an electric field inside, from a polar cut or from charge that passes between its sides, and it wasn't relaxed. Another termination of this face needn't have one. Such a field tilts a slab's levels, and makes its energy depend on its thickness. So its figures are unreliable, and none is given as a value."], "on_the_method": {"known_error": "None applies, since it gives no value."}}, "run_times": {"this_property": ["The learned potential PET-OMat, first guess at the structure, which DFT may not use (18 atoms): 8 s on 4 vCPUs (AMD EPYC).", "The learned potential PET-OMat, screening and relaxations of candidate slabs, 4 runs (at most 128 atoms): from 49 s (1 face) to 8.7 min (14 faces) on 16 vCPUs (AMD EPYC), summing to 13 min.", "r²SCAN relaxation in a fixed cell, 4 runs (cell with vacuum): from 26 s (54 atoms, 10 k-points, 6 steps) to 3.3 min (162 atoms, 2 k-points, 7 steps) on 16 vCPUs, summing to 5.2 min.", "r²SCAN single point, 16 runs: from 7 s (18 atoms, 52 k-points) to 2.6 min (162 atoms, 4 k-points, cell with vacuum) on 16 vCPUs, summing to 19 min.", "r²SCAN single point, 4 runs: from 27 s (18 atoms, 48 k-points) to 47 s (18 atoms, 36 k-points) on 4 vCPUs (Intel Xeon), summing to 2.5 min.", "r²SCAN single point with band energies, 2 runs (cell with vacuum): 2.1 min (54 atoms, 12 k-points, bands at 21 k-points) and 8.4 min (162 atoms, 4 k-points, bands at 12 k-points) on 16 vCPUs (Intel Xeon).", "r²SCAN single point with band energies, 2 runs (18 atoms, bands at 1 k-point): 26 s (20 k-points) and 30 s (24 k-points) on 4 vCPUs (Intel Xeon).", "HSE06 single point, 3 runs: from 21 s (18 atoms, 24 k-points) to 79 s (108 atoms, 1 k-point, cell with vacuum) on 16 vCPUs, summing to 2.3 min.", "Together these used 14 vCPU-hours.", "These runs were for 5 cuts of its faces together."]}}